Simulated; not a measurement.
{"series": "Sn on the Ga site of amorphous InGaZnO₄ in a stack of amorphous Al₂O₃ on amorphous InGaZnO₄, by its depth at interface 2, amorphous InGaZnO₄ over amorphous Al₂O₃", "what_changes": "its depth, and with it the local bonds and strain, and the potential of any built-in field, which in a glass is an accident of this small cell", "about": "These values are gathered from the members' own records, and the series may have further members that aren't given here. A pair of members is compared in the methods that have both. The methods disagree on it if two put it in opposite orders, each by more than any stated margin, and it's otherwise too close to tell if one is within that margin. Signs are counted likewise. A percentage is null where the mean size is within the margin. Agreement between methods doesn't show that they're right.", "quantities": [{"quantity": "the formation energy of charge +1, in eV, with atoms exchanged with their elements and the Fermi level at the valence edge of amorphous InGaZnO₄", "methods_and_checks": ["Plane-wave PAW DFT, with waves that fade out about a cutoff of 510 eV and end at 561, the one k-point (¼, ¼, ¼) and 0.01 eV of Gaussian smearing. The meta-GGA r²SCAN and the screened hybrid HSE06 each relaxed all the atoms, at a fixed lattice. Each cell is a periodic stack of 200 to 350 atoms or so, and a charge's images are corrected for in a model of layered dielectrics. Each charge has the lowest form that a search found near that site with the charge kept at the defect. Where a level lies outside the stack's gap, one of its charges is only metastable, and may lie several eV over a form that gives its carrier to the bands. A layer's band edges are calculated apart, in the same functional on a k-mesh, and lined up by the potential at its inner atoms. They are the bulk material's, and lack a thin layer's confinement, though a monolayer's are those of the lone sheet. A crystal's have r²SCAN's shift from spin–orbit coupling, which nothing else has, and a glass's lie in the tails of its bands. Against 10 measured levels of dangling bonds at Si and SiC under SiO₂, HSE06 was 0.58 eV off on average (28% of the gap). That failed our check, as it did no better between like cases than predicting no change. On Si its +1/0 levels were on average 0.31 eV too low (28%), and its 0/−1 levels 0.13 eV too high (12%). On SiC those of a C adatom over a second-layer C, which may not be the measured centre, were 2.01 eV too high (62%). Against 46 measured levels of main-group defects in bulk crystals, placed in the middle of such stacks' channels, HSE06 gave a value for 43, and was 0.13 eV off on average (7% of the gap). That missed our marks, but beat predicting no change between like cases. Against 24 measured levels of transition metals placed likewise, HSE06 was 0.18 eV off on average (13% of the gap). That passed our check. Against 9 measured levels in insulators, which are less surely assigned, HSE06 gave a value for 7, and was 0.54 eV off on average (8% of the insulator's calculated gap), mostly too low. That missed our marks, but beat predicting no change between like cases. Against 36 measured valence offsets at insulators, HSE06 was 0.73 eV off on average (36% of their size), mostly too low. That missed our marks, but beat predicting no change between like cases. HSE06's isotropic hyperfine couplings were a median of 22% from 9 measured ones. That missed our marks, but beat predicting no change between like cases."], "members": [{"member": "0.4 Å into the amorphous InGaZnO₄ from interface 2, amorphous InGaZnO₄ over amorphous Al₂O₃ (at Ga9, which was bonded to five O)", "HSE06": -1.66, "HISS": -2.24, "r²SCAN": -0.92}, {"member": "1.1 Å into the amorphous InGaZnO₄ from interface 2, amorphous InGaZnO₄ over amorphous Al₂O₃ (at Ga5, which was bonded to five O)", "HSE06": -1.82, "HISS": -2.43}, {"member": "2.5 Å into the amorphous InGaZnO₄ from interface 2, amorphous InGaZnO₄ over amorphous Al₂O₃ (at Ga19, which was bonded to four O)", "note": "In a cell of twice the area, charge +1 relaxed to other bonds, which is part of its change there.", "HSE06": -0.7, "r²SCAN": 0.08}, {"member": "4.1 Å into the amorphous InGaZnO₄ from interface 2, amorphous InGaZnO₄ over amorphous Al₂O₃ (at Ga4, which was bonded to five O)", "HSE06": -1.23, "HISS": -1.64, "r²SCAN": -0.59}, {"member": "5.5 Å into the amorphous InGaZnO₄ from interface 2, amorphous InGaZnO₄ over amorphous Al₂O₃ (at Ga17, which was bonded to five O)", "HSE06": -1.2, "HISS": -1.68}]}]}